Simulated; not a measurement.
{"formula": "TlAgTe", "space_group": "Pnma", "property": "surface energy and band edges", "of": {"face": "(0 0 1)", "termination": "Tl, with Te at 0.59 Å beneath it as cut"}, "method": {"name": "r²SCAN+rVV10 on a slab", "program": "dft"}, "notes": ["The slab is bare and stoichiometric. A learned potential (PET-OMat) chose its cut and starting positions, from which r²SCAN+rVV10 relaxed it.", "The values leave out spin–orbit coupling.", "The remaining notes are on the crystal's structure and ground state.", "r²SCAN+rVV10 puts Cu's and Ag's filled d levels too high, so such a compound's gap is typically 0.6 to 1.1 eV too narrow, and can close.", "With spin–orbit coupling a gap in r²SCAN+rVV10 is usually too narrow, so it needn't be nearer the real one than the gap without."], "caution": "Some of these results are doubtful; see the notes after them.", "structure": {"cell": {"a": 8.696, "b": 4.885, "c": 7.823}, "sites": [["Tl", "4c", 0.0144, 0.25, 0.1761], ["Ag", "4c", 0.335, 0.25, 0.916], ["Te", "4c", 0.1842, 0.25, 0.6013]], "relaxed_in": "r²SCAN+rVV10", "starting_structure": "a measured one from the Crystallography Open Database", "slab": {"atoms": 24, "thickness_A": 15.6, "surface_cell": {"a": 4.88, "b": 8.7, "gamma": 90.0}}}, "values": {"surface_energy_J_per_m2": null, "ionisation_energy_eV": null, "electron_affinity_eV": null}, "ground_state": {"method": "r²SCAN+rVV10", "program": "dft", "energy_above_hull_meV_per_atom": 0, "magnetic_order": "none"}, "notes_on_the_results": {"notes": ["More than 3.5 Å below the face, neighbouring atoms move 0.5 Å against each other as the slab relaxes, so it may no longer be a piece of this crystal. So its figures are unreliable, and none is given as a value.", "The cut breaks 14.1 Tl–Te (3.46 to 3.64 Å) and 4.7 Ag–Te (2.79 Å) bonds per nm², besides 14.1 Tl–Ag (3.35 to 3.55 Å) contacts, for the two new faces together."], "on_the_method": {"known_error": "None applies, since it gives no value."}}, "run_times": {"this_property": ["The learned potential PET-OMat, first guess at the structure, which DFT may not use (12 atoms): 8 s on 4 vCPUs (Intel Xeon).", "The learned potential PET-OMat, screening and relaxations of candidate slabs, 3 runs (at most 128 atoms): from 34 s (1 face) to 7.8 min (14 faces) on 16 vCPUs, summing to 9.3 min.", "r²SCAN+rVV10 relaxation in a fixed cell, 7 runs (cell with vacuum): from 13 s (24 atoms, 15 k-points, 6 steps) to 1.7 min (36 atoms, 15 k-points, 7 steps) on 16 vCPUs, summing to 6.3 min.", "r²SCAN+rVV10 relaxation in a fixed cell, 2 runs (24 atoms, cell with vacuum): 97 s (10 k-points, 6 steps) and 2.0 min (15 k-points, 9 steps) on 4 vCPUs (Intel Xeon).", "r²SCAN+rVV10 single point, 9 runs: from 15 s (12 atoms, 108 k-points) to 56 s (24 atoms, 8 k-points, cell with vacuum) on 4 vCPUs, summing to 5.9 min.", "r²SCAN+rVV10 single point, 7 runs (cell with vacuum): from 30 s (24 atoms, 12 k-points) to 78 s (36 atoms, 24 k-points) on 16 vCPUs (Intel Xeon), summing to 5.1 min.", "r²SCAN+rVV10 single point with band energies, 4 runs (36 atoms, cell with vacuum): from 44 s (18 k-points, bands at 18 k-points) to 2.7 min (24 k-points, bands at 22 k-points) on 16 vCPUs, summing to 7.5 min.", "r²SCAN+rVV10 single point with band energies, 2 runs (12 atoms, bands at 1 k-point): 17 s (54 k-points) and 18 s (72 k-points) on 4 vCPUs (Intel Xeon).", "HSE06 single point with band energies (12 atoms, 54 k-points, bands at 9 k-points): 52 s on 16 vCPUs (Intel Xeon).", "HSE06 single point (12 atoms, 54 k-points): 2.4 min on 16 vCPUs (AMD EPYC).", "HSE06 single point, 4 runs (24 atoms, cell with vacuum): from 2.0 min (8 k-points) to 5.4 min (12 k-points) on 16 vCPUs (Intel Xeon), summing to 12 min.", "Together these used 12 vCPU-hours.", "These runs were for 5 cuts of its faces together."]}}